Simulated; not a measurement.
{"formula": "Sr2RuNbO6", "space_group": "I4/m", "property": "relaxed structure and formation energy", "method": {"name": "r²SCAN", "program": "dft", "known_error": "On oxides and halides in our tests, it missed measured formation enthalpies by 0.07 eV per atom and volumes by 1% on average. Its competing phases and elements may have used any of our builds. Put on one zero, their energies agreed within 0.13 meV per atom in nine of ten, but about one magnetic run in fifty ended in another state."}, "notes": ["A learned potential took the relaxation's first steps, and DFT finished it. No distortion of lower symmetry was looked for, except any that an order of spins or orbitals brings, so the crystal may be unstable against one.", "The hull is built from a list of measured and predicted phases of these elements, in the same method. Most of those were relaxed by a learned potential and then loosely by DFT, which in a few left the potential's cell as it was.", "In our tests the cohesive energies of 22 transition metals missed by 0.4 eV per atom on average, and a compound carries its elements' errors in proportion.", "The states at the Fermi level are averaged over about 0.1 eV.", "A label such as O1 counts that element's sites, in the structure's order.", "The formation energy is relative to fcc Sr (ferromagnetic in r²SCAN, unlike the real metal; the moments lower that metal by about 8 meV per Sr atom), hcp Ru, bcc Nb and O₂ molecules.", "Our list of phases has no other structure of this formula, so none was compared.", "Without a U, r²SCAN can turn an insulating oxide or halide with moments into a metal.", "The calculation leaves out spin–orbit coupling, which is strong on Ru, and can change or remove the moments, and with them the order and any gap.", "r²SCAN can give a metal moments that are too large, or that the real one lacks, and can choose the wrong order."], "caution": "Some of these results are doubtful; see the notes after them.", "values": {"formation_energy_eV_per_atom": -2.692, "energy_above_hull_meV_per_atom": 7, "cohesive_energy_eV_per_atom": 6.03, "band_gap_eV": 0.0, "states_at_fermi_level_per_eV_per_atom": 0.27, "unenhanced_sommerfeld_coefficient_mJ_per_K2_per_mol_of_atoms": 0.63, "density_g_per_cm3": 6.15, "volume_Å3_per_atom": 12.56, "magnetic_order": "ferromagnetic", "kind_of_order_is_decided_in_this_method": true, "net_moment_μB_per_formula_unit": 1.0, "dimensions_of_bonding": 3, "is_polar": false, "nearest_neighbours_Å": {"Nb–O": 1.98, "Ru–O": 2.01, "Sr–O": 2.64}, "neighbours": {"Sr": "12 O (4 at 2.64, 4 at 2.80 and 4 at 3.01 Å) [SrO₁₂ cuboctahedron]", "Ru": "6 O (4 at 2.01 and 2 at 2.04 Å) [RuO₆ octahedron]", "Nb": "6 O at 1.98 Å [NbO₆ octahedron]", "O1": "1 Nb at 1.98 Å, 1 Ru at 2.04 Å (Nb–O–Ru 180°) and 4 Sr at 2.80 Å", "O2": "1 Nb at 1.98 Å, 1 Ru at 2.01 Å (Nb–O–Ru 165°) and 4 Sr (2 at 2.64 and 2 at 3.01 Å)"}, "shortest_distances_of_other_pairs_Å": {"Sr–Ru": 3.44, "Sr–Nb": 3.44, "Sr–Sr": 3.95, "Ru–Nb": 3.95}, "lowest_mixture_of_other_formulas": [{"formula": "Sr5Nb4O15", "space_group": "P-3c1", "share_of_atoms": 0.6, "formation_energy_eV_per_atom": -3.215, "structure_is_from": "the Materials Project"}, {"formula": "SrRuO3", "space_group": "Pnma", "share_of_atoms": 0.375, "formation_energy_eV_per_atom": -2.052, "structure_is_from": "the Materials Project"}, {"formula": "Ru", "share_of_atoms": 0.025}], "energy_above_that_mixture_meV_per_atom": 7}, "structure": {"cell": {"a": 5.59, "c": 8.038}, "sites": [["Sr", "4d", 0, 0.5, 0.25], ["Ru", "2a", 0, 0, 0], ["Nb", "2b", 0, 0, 0.5], ["O", "4e", 0, 0, 0.2535], ["O", "8h", 0.2185, 0.2851, 0]], "relaxed_in": "r²SCAN", "before_relaxation": {"source": "a calculated one, made by putting other elements into a structure from the Materials Project or the Crystallography Open Database and relaxing it with the learned potential PET-OMat", "space_group": "I4/m", "cell": {"a": 5.662, "c": 8.059}, "sites": [["Sr", "4d", 0, 0.5, 0.25], ["Ru", "2a", 0, 0, 0], ["Nb", "2b", 0, 0, 0.5], ["O", "4e", 0, 0, 0.2502], ["O", "8h", 0.217, 0.2837, 0]]}}, "notes_on_the_results": {"notes": ["Through its 12 O, Sr shares faces with 6 Sr, 4 Ru and 4 Nb, and corners with 12 Sr. Through its 6 O, Ru shares faces with 8 Sr, and corners with 6 Nb. Through its 6 O, Nb shares faces with 8 Sr, and corners with 6 Ru.", "The Ru ions lie on a symmetry axis and, by a rough count from the net moment, may have their d level partly filled. Uniform strains that split it led to no clearly lower state, but no run started from a Jahn–Teller distortion that alternates from ion to ion. So r²SCAN could have missed a gap that needs such a distortion, or an order of the orbitals or charges.", "Its electrons could fill whole bands, but these overlap the next by at least 1.38 eV."]}, "run_times": {"relaxation_and_ground_state": ["The learned potential PET-MAD, first guess at the structure, which DFT may not use (10 atoms): 10 s on 4 vCPUs (AMD EPYC).", "r²SCAN single point, 10 runs (10 atoms): from 7 s (4×4×4 k-mesh, spin-polarised) to 16 s (144 k-points, spin-polarised, light settings) on 4 vCPUs (AMD EPYC), summing to 1.9 min.", "r²SCAN single point, 9 runs (spin-polarised): from 8 s (20 atoms, 100 k-points, light settings) to 97 s (40 atoms, 128 k-points, light settings) on 16 vCPUs (AMD EPYC), summing to 3.2 min.", "r²SCAN relaxation, 9 runs (spin-polarised): from 13 s (10 atoms, 300 k-points, 6 steps) to 6.4 min (40 atoms, 84 k-points, 12 steps) on 16 vCPUs (AMD EPYC), summing to 24 min.", "r²SCAN single point with band energies, 2 runs (10 atoms, 1,024 k-points, spin-polarised): 14 s (bands at 8 k-points) and 22 s (bands at 242 k-points) on 16 vCPUs (AMD EPYC).", "Together these used 7.6 vCPU-hours."]}}